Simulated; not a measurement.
{"formula": "NaPr(SeO4)2", "space_group": "P-1", "property": "point defect", "of": {"defect": "Zr on Pr's site"}, "method": {"name": "DD-RSH-CAM supercell at one k-point, with the atoms held where r²SCAN left them after a search in PBEsol, and corrected for its size", "program": "VASP 6.6.1, with our DFT code for the band gap and the permittivities, and pydefect 0.10.1 for the correction", "known_error": "Seventeen donors' levels were 0.19 eV from measured ones on average, but the six deeper than 0.1 eV were 0.4 off and the worst 1.7."}, "notes": ["Charges from +1 to −1 were calculated, in a supercell of 72 atoms whose images lie 9.7 Å apart. There, at one mean-value k-point, away from Γ, VASP relaxed eleven defect structures with PBEsol, and then, with r²SCAN, the best at each charge that the defect held. A relaxation stops, often at its first step in the second functional, once it is predicted to gain under 4 meV more in the first or 8 meV in the second, and that gain is counted. One that runs out of steps may have up to 50 meV left. The size correction (after Kumagai and Oba) uses a static permittivity of 6.9 to 9.5 by axis.", "Where Zr has a partly filled d or f shell, its levels are less sure, since its structures and spins come from semilocal functionals, and a hybrid too can misplace such a shell.", "Each charge's spin was chosen at a k-point that splits degenerate levels, and in PBEsol unless another came close there, so a higher one may be the true one. Only the nearest neighbours are listed, so longer bonds may be left out.", "In our tests on nine oxides of Zn, Cd or main-group metals, DD-RSH-CAM's gap was always wider than the measured one, by 0.7 eV on average. So this gap may be too wide, and levels may lie nearer one edge or both than is given.", "The remaining notes are on the crystal's structure and ground state.", "Pr is calculated as trivalent, with its 4f electrons held in the core, so their moment and levels are left out. Its PAW file is pslibrary's, regenerated with an added f projector that was set by agreement with VASP.", "Pr's filled 4f level can really lie above the anions' bands, and narrow the gap greatly.", "The gap in r²SCAN is usually too narrow, unless a real 4f level lies inside it."], "caution": "Some of these results are doubtful; see the notes after them.", "structure": {"cell": {"a": 6.611, "b": 7.158, "c": 7.382, "alpha": 80.85, "beta": 82.91, "gamma": 89.58}, "sites": [["Na", "2i", 0.0723, 0.1915, 0.2171], ["Pr", "2i", 0.3566, 0.694, 0.3009], ["Se", "2i", 0.1339, 0.3146, 0.7162], ["Se", "2i", 0.4274, 0.7856, 0.7883], ["O", "2i", 0.0058, 0.8534, 0.3381], ["O", "2i", 0.0327, 0.5161, 0.2613], ["O", "2i", 0.2575, 0.2443, 0.8932], ["O", "2i", 0.2725, 0.7972, 0.9784], ["O", "2i", 0.2859, 0.7865, 0.6201], ["O", "2i", 0.3213, 0.3871, 0.5481], ["O", "2i", 0.4096, 0.0356, 0.2593], ["O", "2i", 0.4358, 0.4052, 0.1812]], "relaxed_in": "r²SCAN", "starting_structure": "a calculated one from the Materials Project"}, "values": {"host_band_gap_eV": 8.46, "stable_charges": [1, -1], "transition_levels": [{"charges": "+1/-1", "above_valence_band_eV": 5.17, "below_conduction_band_eV": 3.28}]}, "ground_state": {"method": "r²SCAN", "program": "our DFT code", "energy_above_hull_meV_per_atom": 0, "magnetic_order_without_4f_moments": "none"}, "notes_on_the_results": {"notes": ["VASP then ran DD-RSH-CAM on three of the defect's structures and on the perfect cell, with the atoms held. Those are the states that were stable in r²SCAN or might become so, with any other spin that lay lowest in PBEsol but that neither of the two could hold, and the hybrid hasn't tested any other charge. The valence-band top is the perfect cell's highest level, moved by r²SCAN's step from its k-point to the true top, and the gap of 8.5 eV is DD-RSH-CAM's by our DFT code. The 4f electrons of Pr are held in the core, so any band edge, level or trapping that they would bring is left out. DD-RSH-CAM's share of exact exchange falls from 100% at short range to 34% at long range, which is the inverse of the crystal's electronic permittivity, and is half way between at 0.4 Å.", "As the Fermi level rises through the gap, the defect's charge goes from +1 to −1. (+1/−1) lies 5.17 eV above the valence-band top and 3.28 eV below the conduction-band bottom. It takes more than one electron at once (negative U), and there the charge 0 lies 0.53 eV higher.", "Counting from the valence-band top, the study from r²SCAN's energies, in HSE06's gap of 5.8 eV, has (+1/−1) at 3.32 eV. That puts (+1/−1) 2.46 eV below HSE06's conduction-band bottom.", "At a charge of +1, it has 8 O at 2.17 to 2.34 Å, where Pr had 9 O at 2.40 to 2.77 Å (of which 1 O is now 3.25 Å away). At a charge of −1, it has 8 O at 1.88 to 2.51 Å, where Pr had 9 O at 2.40 to 2.77 Å (of which 1 O is now 3.52 Å away), and lies 0.3 Å off the site, and 3 O atoms have moved 0.6 to 0.8 Å off their sites.", "At a charge of −1, DD-RSH-CAM leaves a force of 2.2 eV/Å, net of any in the perfect cell, on an atom, so that state might gain up to some tenths of an eV by relaxing."]}, "run_times": {"this_property": ["Our DFT code, r²SCAN DFPT permittivity and Born charges with their ground state (24 atoms, 36 k-points, 4×4×4 k-mesh for the field's response in a reduced basis): 3.3 min on 16 vCPUs (AMD EPYC).", "Our DFT code, RPA@r²SCAN dielectric matrix at one q-point with its ground state (24 atoms, 2 k-points, 1,427 empty bands, 150 eV screening cutoff): 59 s on 16 vCPUs (Intel Xeon).", "Our DFT code, DD-RSH-CAM single point (24 atoms, 16 k-points): 1.7 min on 16 vCPUs (AMD EPYC).", "Our DFT code, r²SCAN single point (24 atoms, 36 k-points): 24 s on 4 vCPUs (AMD EPYC).", "Our DFT code, HSE06 single point (24 atoms, 16 k-points): 1.8 min on 16 vCPUs (AMD EPYC).", "Our DFT code, r²SCAN single point with band energies (24 atoms, 60 k-points, bands at 4 k-points): 10 s on 16 vCPUs (AMD EPYC).", "Our DFT code, r²SCAN DFPT Γ-point phonons, permittivity and Born charges with their ground state (24 atoms, 36 k-points, 4×4×4 k-mesh for the field's response in a reduced basis): 30 min on 16 vCPUs (AMD EPYC).", "pydefect, finite-size charge corrections, 12 runs: 2 to 3 s each on 4 vCPUs (AMD EPYC), summing to 25 s.", "Its runs, timed or not, include those on the perfect crystal, and the semilocal search for the defect's structures."]}}